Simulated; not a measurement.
{"formula": "RuIn2", "space_group": "P4/mmm", "property": "Bader charges", "method": {"name": "r²SCAN, with Bader's analysis of the density", "program": "our DFT code", "known_error": "In our tests on over 100 crystals, our DFT code's and VASP's mean charges of an element differed by 0.01 e in the median, and by about 0.3 e at most, in perchlorates, where our DFT code's match a calculation with all the electrons."}, "notes": ["A Bader charge is not an oxidation state: in a salt it's usually smaller, and in an alloy it also counts how the atoms share the space.", "Our own script averages the atoms' charges, and gives any maximum of the density on a bond between two like atoms of a non-metal or metalloid to those atoms.", "Electrons between the atoms, as in an electride, count as an atom's unless the density has a maximum there."], "structure": {"cell": {"a": 4.554, "c": 3.045}, "sites": [["Ru", "1a", 0, 0, 0], ["In", "2e", 0, 0.5, 0.5]], "relaxed_in": "r²SCAN", "starting_structure": "a calculated one from the Alexandria database"}, "values": {"mean_charges_e": {"Ru": -0.75, "In": 0.38}, "mean_basin_volumes_Å3": {"Ru": 20.2, "In": 21.5}}, "ground_state": {"method": "r²SCAN", "program": "our DFT code", "energy_above_hull_meV_per_atom": 48, "magnetic_order": "none"}, "run_times": {"this_property": ["Our DFT code, r²SCAN single point with Bader charges (3 atoms, 3,328 k-points): 16 s on 4 vCPUs (Intel Xeon)."]}}